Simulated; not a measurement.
{"formula": "Ti2Ga3Al", "space_group": "Cmmm", "property": "relaxed structure and formation energy", "method": {"name": "r²SCAN", "program": "dft", "known_error": "On alloys and other crystals with few anions or none in our tests, it missed measured formation enthalpies by 0.05 eV per atom and volumes by 1.5% on average. Its competing phases and elements may have used any of our builds. Put on one zero, their energies agreed within 0.13 meV per atom in nine of ten, but about one magnetic run in fifty ended in another state."}, "notes": ["A learned potential took the relaxation's first steps, and DFT finished it. No distortion of lower symmetry was looked for, except any that an order of spins or orbitals brings, so the crystal may be unstable against one.", "The hull is built from a list of measured and predicted phases of these elements, in the same method. Most of those were relaxed by a learned potential and then loosely by DFT, which in a few left the potential's cell as it was.", "In our tests the cohesive energies of 22 transition metals missed by 0.4 eV per atom on average, and a compound carries its elements' errors in proportion.", "The states at the Fermi level are averaged over about 0.1 eV.", "A label such as Ga1 counts that element's sites, in the structure's order.", "The formation energy is relative to ω-Ti (lower in r²SCAN than its usual form), α-Ga and fcc Al.", "Our list of phases has no other structure of this formula, so none was compared."], "values": {"formation_energy_eV_per_atom": -0.477, "energy_above_hull_meV_per_atom": 5, "cohesive_energy_eV_per_atom": 4.06, "band_gap_eV": 0.0, "states_at_fermi_level_per_eV_per_atom": 0.36, "unenhanced_sommerfeld_coefficient_mJ_per_K2_per_mol_of_atoms": 0.84, "density_g_per_cm3": 5.96, "volume_Å3_per_atom": 15.4, "magnetic_order": "none", "dimensions_of_bonding": 3, "is_polar": false, "nearest_neighbours_Å": {"Ga–Ga": 2.65, "Ti–Ga": 2.68, "Ti–Al": 2.73}, "neighbours": {"Ti": "8 Ga (2 at 2.68, 4 at 2.77 and 2 at 2.87 Å), 2 Al at 2.73 Å and 2 Ti at 3.01 Å [cuboctahedron]", "Ga1": "4 Ti at 2.68 Å, 4 Al at 2.76 Å and 4 Ga at 2.91 Å [cuboctahedron]", "Ga2": "4 Ga (2 at 2.65 and 2 at 2.91 Å), 6 Ti (4 at 2.77 and 2 at 2.87 Å) and 2 Al at 2.86 Å [cuboctahedron]", "Al": "4 Ti at 2.73 Å and 8 Ga (4 at 2.76 and 4 at 2.86 Å) [cuboctahedron]"}, "shortest_distances_of_other_pairs_Å": {"Al–Al": 3.83}, "lowest_mixture_of_other_formulas": [{"formula": "TiGa2", "space_group": "I4_1/amd", "share_of_atoms": 0.5, "formation_energy_eV_per_atom": -0.483, "structure_is_from": "the Materials Project"}, {"formula": "TiGaAl", "space_group": "I4_1/amd", "share_of_atoms": 0.5, "formation_energy_eV_per_atom": -0.481, "structure_is_from": "OQMD"}], "energy_above_that_mixture_meV_per_atom": 5}, "structure": {"cell": {"a": 3.826, "b": 12.141, "c": 3.978}, "sites": [["Ti", "4i", 0, 0.3456, 0], ["Ga", "2a", 0, 0, 0], ["Ga", "4j", 0, 0.1746, 0.5], ["Al", "2c", 0.5, 0, 0.5]], "relaxed_in": "r²SCAN", "before_relaxation": {"source": "a calculated one from the Alexandria database", "space_group": "Cmmm", "cell": {"a": 3.853, "b": 12.269, "c": 4.001}, "sites": [["Ti", "4i", 0, 0.346, 0], ["Ga", "2a", 0, 0, 0], ["Ga", "4j", 0, 0.175, 0.5], ["Al", "2c", 0.5, 0, 0.5]]}}, "notes_on_the_results": {"notes": ["The relaxed crystal is itself among the listed phases, one from Alexandria.", "No lower state came from starting with parallel or opposed spins."]}, "run_times": {"relaxation_and_ground_state": ["The learned potential PET-MAD, first guess at the structure, which DFT may not use (6 atoms): 15 s on 4 vCPUs (AMD EPYC).", "r²SCAN single point, 13 runs: from 4 s (6 atoms, 378 k-points, light settings) to 22 s (6 atoms, 972 k-points) on 4 vCPUs, summing to 2.4 min.", "r²SCAN relaxation, 2 runs (6 atoms): 8 s (400 k-points, 7 steps) and 48 s (972 k-points, 4 steps) on 4 vCPUs (AMD EPYC).", "r²SCAN single point with band energies (6 atoms, 480 k-points, bands at 375 k-points): 9 s on 4 vCPUs (Intel Xeon 6975P-C).", "Together these used 15 vCPU-minutes."]}}